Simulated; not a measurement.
{"material": "amorphous SiO₂/largely crystalline HfO₂ with an oxide layer of 75% Ba and 25% Tb", "family": "dipole layers between amorphous silica and largely crystalline hafnia", "design": {"dopant": "Tb", "codopant": "Ba", "share": 75}, "added_cations_1e14_per_cm2": {"Ba": 5.44, "Tb": 1.81}, "method": "Learned potentials made this structure. NEP89 quenched the two films, and PET-MAD relaxed them, and then, with every mass set to 25 u, melted the middle of the stack at 5000 K, held it at 3200 K for 4.5 ps, cooled it to 1400 K in 9 ps and then to 100 K, and relaxed it. r²SCAN in our DFT code at 500 eV (PAW, Γ point, dipole correction) then relaxed it for up to 12 steps, towards 0.12 eV/Å. Atoms tagged 0 stayed where the potentials put them, and those tagged 2 moved as one body. The undoped stacks' and crystalline oxides' values were calculated beforehand in our DFT code, with the same PAW files. A threshold shift is the vacuum step of a blank, which is the same stack with a layer of HfO₂, less this stack's. The learned potential is poor for open 4f shells, so it melted Y in place of Tb, and only the DFT relaxation tells the two apart. There Tb is trivalent, with its 4f electrons held in the core, so their levels are left out of the gap.", "check_against_measurements": "This method missed its check: for six elements, differences between mean shifts were 0.32 V off, where 0.25 was allowed and predicting no change gives 0.44. That supports a large change's direction, and not its size. The other quantities are unchecked. No measured shift was compared for Ba. No measured shift was compared for Tb.", "limits": "There is no silicon channel, gate metal or fixed charge, and the layer was put at the interface by hand. The potentials have no explicit long-range electrostatics. PET-MAD's energies favour large dipoles more than r²SCAN's do, so it probably exaggerates differences between layers. The slab's free faces can set its gap. The melt's height is fixed by an assumed volume for each oxide, which the added thickness mostly repeats.", "note": "This is one small glass. Its step scatters from glass to glass by 0.6 to 1.2 V, depending on the layer, so only the mean of many is a prediction. A state's shares are as our DFT code divides it among the atoms, and another division would give other shares.", "caution": "Some of these results are doubtful; see the notes after them.", "zero_of_the_shifts": "The blank only adds HfO₂ to HfO₂, which should shift nothing, yet its vacuum step lies 0.26 ± 0.05 V from that of the stack with no layer, for an unknown cause. So the zero of these shifts is unsure by about that much, and those from the blank were mostly more negative than the measured ones.", "threshold_shift_of_all_cells_V": {"mean": -1.059, "standard_error": 0.084, "cells": 127, "mean_from_the_stack_with_no_layer": -0.798}, "r2SCAN": {"vacuum_step_hafnia_less_silica_eV": -0.055, "slab_gap_eV": 3.647, "highest_filled_state_shares": {"O": 0.95, "Si": 0.0, "Hf": 0.05, "Ba": 0.0, "Tb": 0.0}, "lowest_empty_state_shares": {"O": 0.56, "Si": 0.08, "Hf": 0.02, "Ba": 0.32, "Tb": 0.01}, "threshold_shift_V": -1.889, "largest_force_left_eV_per_angstrom": 0.076, "dopants": {"Ba": {"effective_coordination_number": 5.17, "oxygen_bond_angstrom": 2.697, "share_of_its_oxygens_on_Si": 0.59, "share_of_its_oxygens_on_Hf": 0.52}, "Tb": {"effective_coordination_number": 6.13, "oxygen_bond_angstrom": 2.32, "share_of_its_oxygens_on_Si": 0.58, "share_of_its_oxygens_on_Hf": 0.67}}, "Si_O_Si_bridges": 38, "oxygens_on_one_Si": 20, "O_O_bonds": 0}, "structure_from_the_learned_potentials": {"cell_angstrom": [10.5, 10.5, 30.0], "elements": "O O O O O Si Si O Si Si Si Si O O O O O O Si O O O Si O Si Si O Si Si O O O O O O Si O O O O Si O O O O Si Si Si O O O Si Si Si O O O O O O O Si O O O Si O O Si Si O O Hf Hf O Hf Hf O Hf O O O O O Hf O O O O Hf O O Hf Hf Hf Hf Hf O Hf O O Hf Hf O O O O O O O O Hf O O Hf O Hf O O O O O Hf O O Hf O O O O O Hf O O O O Hf O Hf O O O Hf O O O O Ba O Ba O O Ba O Tb Ba O O Ba Ba Tb", "tags": "11100010101011010011110001001100010111001110101101010011110111000111000021212112221112111112212111112221211122222222222121111112212221112112122211111111111111111", "positions_angstrom": [[9.519, 9.746, 10.562], [9.669, 4.253, 11.173], [6.067, 9.625, 16.925], [3.056, 2.138, 5.473], [9.836, 2.84, 7.765], [6.588, 8.017, 8.722], [0.847, 9.578, 16.975], [6.633, 6.939, 7.518], [2.086, 8.293, 9.097], [5.746, 5.693, 7.03], [7.205, 4.616, 13.591], [9.728, 3.36, 6.211], [7.448, 9.864, 14.431], [3.062, 2.175, 10.508], [7.892, 8.933, 8.568], [6.713, 10.194, 11.262], [4.562, 0.267, 6.64], [6.863, 2.815, 7.705], [9.644, 5.506, 12.311], [1.579, 4.222, 10.586], [4.636, 1.695, 12.567], [6.324, 7.68, 10.292], [1.737, 2.535, 6.306], [1.404, 1.349, 7.382], [3.181, 6.99, 6.886], [0.311, 5.143, 10.246], [0.522, 5.616, 8.714], [4.098, 9.515, 7.506], [6.242, 8.776, 14.264], [1.147, 2.141, 12.379], [2.936, 9.624, 8.658], [5.341, 8.984, 8.396], [10.031, 4.957, 6.336], [4.757, 9.278, 14.705], [1.696, 6.51, 6.484], [1.541, 2.591, 10.916], [5.321, 4.306, 16.86], [3.116, 5.225, 14.362], [3.284, 7.019, 8.52], [5.412, 4.876, 8.391], [4.382, 2.66, 11.331], [0.482, 1.867, 9.86], [5.663, 5.239, 13.749], [1.871, 3.975, 7.075], [2.066, 7.985, 10.672], [6.883, 3.196, 6.111], [3.038, 8.065, 11.974], [4.14, 5.295, 13.083], [3.531, 8.483, 6.384], [2.107, 8.519, 13.233], [0.426, 2.668, 5.35], [5.816, 3.124, 17.922], [5.512, 3.273, 8.506], [0.095, 1.511, 8.338], [10.313, 6.481, 11.108], [10.481, 5.942, 13.61], [0.461, 8.583, 8.657], [10.356, 8.79, 15.884], [6.562, 4.777, 5.981], [7.34, 3.152, 13.002], [6.28, 8.14, 12.774], [9.472, 9.396, 9.018], [9.449, 0.382, 8.24], [4.343, 6.039, 6.305], [8.344, 2.953, 5.503], [5.848, 8.878, 11.365], [5.544, 2.801, 10.085], [4.226, 9.094, 11.532], [0.892, 5.282, 7.176], [4.426, 1.811, 6.264], [4.299, 2.592, 7.687], [5.72, 2.302, 5.415], [7.442, 1.707, 24.22], [0.453, 3.157, 20.45], [2.19, 0.564, 24.639], [0.584, 8.413, 20.429], [3.942, 1.714, 24.219], [7.056, 1.092, 19.841], [2.711, 1.674, 17.899], [2.187, 5.818, 24.647], [0.439, 2.967, 22.64], [9.19, 8.257, 24.588], [5.388, 9.513, 20.833], [2.224, 8.712, 16.571], [3.988, 4.475, 20.242], [5.694, 0.564, 24.642], [3.033, 4.955, 18.466], [3.763, 6.665, 12.325], [2.102, 4.389, 20.971], [7.543, 2.955, 20.547], [7.11, 3.792, 18.703], [0.437, 5.493, 22.832], [3.937, 6.968, 24.217], [3.313, 4.875, 16.427], [9.19, 9.625, 23.11], [3.882, 8.114, 20.497], [5.798, 10.218, 18.929], [5.846, 4.031, 21.025], [6.482, 5.951, 16.231], [9.386, 1.981, 19.879], [9.187, 5.816, 24.65], [0.439, 1.71, 24.22], [5.691, 9.628, 23.114], [10.158, 6.836, 19.588], [5.689, 5.82, 24.646], [8.95, 0.375, 17.346], [2.932, 2.925, 16.341], [3.94, 0.171, 17.91], [7.442, 0.242, 22.822], [5.689, 3.006, 24.594], [9.19, 3.002, 24.602], [2.189, 9.631, 23.11], [2.186, 8.259, 24.583], [0.439, 8.219, 22.63], [7.44, 6.964, 24.219], [0.439, 0.246, 22.824], [9.189, 4.374, 23.127], [7.449, 2.965, 22.641], [5.686, 8.26, 24.589], [7.562, 9.153, 18.932], [3.94, 8.22, 22.63], [4.703, 6.29, 20.396], [1.146, 5.871, 18.604], [7.668, 4.643, 15.174], [0.327, 9.41, 18.553], [8.911, 0.106, 19.307], [2.267, 9.394, 21.011], [7.444, 8.214, 22.632], [3.938, 5.492, 22.834], [1.714, 1.916, 19.556], [3.943, 0.246, 22.826], [5.69, 4.38, 23.124], [2.191, 3.005, 24.594], [0.228, 4.136, 18.71], [4.52, 2.841, 18.9], [1.304, 0.636, 16.746], [0.438, 6.966, 24.216], [2.174, 7.254, 19.672], [4.276, 8.727, 16.741], [9.188, 0.559, 24.64], [7.63, 6.708, 17.523], [7.441, 5.492, 22.833], [2.187, 4.378, 23.123], [3.941, 2.967, 22.637], [9.096, 4.219, 21.024], [4.682, 8.375, 18.672], [4.133, 4.16, 11.941], [7.52, 6.765, 20.194], [4.495, 6.722, 16.349], [8.985, 8.637, 12.567], [1.465, 5.882, 16.603], [6.324, 1.843, 17.159], [2.498, 0.719, 13.788], [6.889, 7.565, 15.14], [1.306, 7.171, 14.836], [6.114, 1.521, 14.651], [8.082, 5.709, 12.707], [9.446, 9.516, 20.939], [8.097, 1.737, 10.849], [9.152, 2.882, 17.03], [8.087, 8.875, 16.708]]}, "structure_after_r2SCAN": {"cell_angstrom": [10.5, 10.5, 30.0], "elements": "O O O O O Si Si O Si Si Si Si O O O O O O Si O O O Si O Si Si O Si Si O O O O O O Si O O O O Si O O O O Si Si Si O O O Si Si Si O O O O O O O Si O O O Si O O Si Si O O Hf Hf O Hf Hf O Hf O O O O O Hf O O O O Hf O O Hf Hf Hf Hf Hf O Hf O O Hf Hf O O O O O O O O Hf O O Hf O Hf O O O O O Hf O O Hf O O O O O Hf O O O O Hf O Hf O O O Hf O O O O Ba O Ba O O Ba O Tb Ba O O Ba Ba Tb", "tags": "11100010101011010011110001001100010111001110101101010011110111000111000021212112221112111112212111112221211122222222222121111112212221112112122211111111111111111", "positions_angstrom": [[9.506, 9.675, 10.565], [9.817, 4.094, 11.068], [6.592, 8.907, 16.945], [3.056, 2.138, 5.473], [9.836, 2.84, 7.765], [6.588, 8.017, 8.722], [1.344, 8.978, 16.908], [6.633, 6.939, 7.518], [2.116, 8.288, 9.122], [5.746, 5.693, 7.03], [7.319, 4.347, 13.29], [9.728, 3.36, 6.211], [7.964, 9.412, 14.443], [3.114, 1.937, 10.44], [7.892, 8.933, 8.568], [6.691, 10.16, 11.331], [4.562, 0.267, 6.64], [6.863, 2.815, 7.705], [9.826, 5.25, 12.303], [1.716, 4.043, 10.434], [4.7, 1.544, 12.509], [6.346, 7.606, 10.252], [1.737, 2.535, 6.306], [1.404, 1.349, 7.382], [3.181, 6.99, 6.886], [0.458, 5.008, 10.216], [0.522, 5.616, 8.714], [4.098, 9.515, 7.506], [6.738, 8.356, 14.229], [1.289, 2.02, 12.377], [2.936, 9.624, 8.658], [5.341, 8.984, 8.396], [10.031, 4.957, 6.336], [5.251, 8.842, 14.686], [1.696, 6.51, 6.484], [1.625, 2.433, 10.887], [5.845, 3.785, 16.848], [3.346, 4.829, 14.315], [3.284, 7.019, 8.52], [5.412, 4.876, 8.391], [4.42, 2.471, 11.257], [0.505, 1.753, 9.864], [5.818, 5.02, 13.487], [1.871, 3.975, 7.075], [2.164, 8.003, 10.699], [6.883, 3.196, 6.111], [3.133, 7.905, 12.021], [4.256, 5.041, 12.98], [3.531, 8.483, 6.384], [2.177, 8.314, 13.269], [0.426, 2.668, 5.35], [6.477, 2.495, 17.695], [5.512, 3.273, 8.506], [0.095, 1.511, 8.338], [10.569, 6.293, 11.194], [10.683, 5.508, 13.627], [0.485, 8.562, 8.681], [10.841, 8.202, 15.82], [6.562, 4.777, 5.981], [7.358, 2.959, 12.533], [6.708, 7.918, 12.675], [9.482, 9.37, 9.014], [9.449, 0.382, 8.24], [4.343, 6.039, 6.305], [8.344, 2.953, 5.503], [6.027, 8.734, 11.438], [5.564, 2.695, 10.025], [4.403, 8.859, 11.712], [0.892, 5.282, 7.176], [4.426, 1.811, 6.264], [4.299, 2.592, 7.687], [5.72, 2.302, 5.415], [8.061, 0.781, 24.111], [1.066, 2.264, 20.361], [2.808, -0.363, 24.53], [1.183, 7.587, 20.319], [4.56, 0.788, 24.11], [7.59, 0.306, 19.65], [3.34, 1.071, 17.722], [2.805, 4.891, 24.538], [1.058, 2.041, 22.532], [9.808, 7.33, 24.479], [6.037, 8.516, 20.781], [2.701, 8.104, 16.482], [4.587, 3.581, 20.1], [6.313, -0.363, 24.533], [3.513, 4.013, 18.33], [3.718, 6.427, 12.334], [2.708, 3.494, 20.868], [8.146, 2.128, 20.436], [7.753, 3.02, 18.597], [1.056, 4.566, 22.723], [4.556, 6.041, 24.108], [3.821, 4.268, 16.348], [9.809, 8.698, 23.001], [4.443, 7.181, 20.415], [6.338, 9.338, 18.944], [6.42, 3.126, 20.914], [6.91, 5.408, 16.079], [9.987, 1.053, 19.978], [9.806, 4.889, 24.541], [1.058, 0.784, 24.111], [6.31, 8.702, 23.005], [10.68, 6.092, 19.375], [6.308, 4.893, 24.537], [9.558, -0.373, 17.334], [3.53, 2.29, 16.047], [4.494, -0.462, 17.742], [8.061, -0.684, 22.713], [6.308, 2.079, 24.485], [9.809, 2.076, 24.493], [2.807, 8.704, 23.002], [2.805, 7.332, 24.474], [1.057, 7.292, 22.521], [8.059, 6.038, 24.11], [1.057, -0.681, 22.715], [9.808, 3.448, 23.018], [8.068, 2.038, 22.532], [6.304, 7.333, 24.48], [8.11, 8.332, 18.869], [4.559, 7.293, 22.522], [5.31, 5.38, 20.14], [1.642, 5.003, 18.569], [7.836, 4.118, 14.827], [0.925, 8.711, 18.501], [9.475, -0.74, 19.273], [2.884, 8.516, 20.887], [8.063, 7.288, 22.523], [4.557, 4.565, 22.725], [2.388, 1.138, 19.41], [4.562, -0.681, 22.717], [6.308, 3.453, 23.015], [2.81, 2.078, 24.485], [0.751, 3.252, 18.62], [5.2, 2.065, 18.651], [1.817, 0.04, 16.646], [1.056, 6.04, 24.107], [2.701, 6.241, 19.774], [4.74, 8.163, 16.632], [9.807, -0.368, 24.531], [8.175, 6.013, 17.329], [8.06, 4.565, 22.724], [2.805, 3.451, 23.014], [4.56, 2.041, 22.528], [9.707, 3.374, 20.909], [5.011, 7.694, 18.583], [4.13, 3.978, 11.792], [8.133, 5.907, 20.077], [4.925, 6.127, 16.23], [9.723, 8.506, 12.653], [1.965, 5.239, 16.601], [7.06, 1.455, 16.662], [2.735, 0.591, 13.852], [7.319, 7.054, 15.003], [1.738, 6.583, 14.816], [6.537, 1.119, 14.235], [8.263, 5.504, 12.591], [10.017, 8.61, 20.856], [8.065, 1.576, 10.536], [9.685, 2.062, 16.86], [8.621, 8.188, 16.617]]}, "notes_on_the_results": {"known_limit": "Where our DFT code holds a lanthanide's 4f shell in the core, it uses pslibrary's PAW files with an added f projector. That projector was set by agreement with VASP, so a repeat in VASP isn't wholly independent. "}, "run_times": ["melt and quench of 2 cells with the learned potential PET-MAD, 64 runs (161 atoms): 2,252 to 5,806 s each on 4 vCPUs (AMD EPYC, Intel Xeon).", "r²SCAN relaxation in our DFT code, 127 runs (161 atoms): 147 to 1,047 s each on 16 vCPUs (AMD EPYC, Intel Xeon).", "HSE06 single point in our DFT code, 4 runs (161 atoms): 501 to 868 s each on 16 vCPUs (AMD EPYC, Intel Xeon)."]}